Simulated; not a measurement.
{"formula": "NbNi3Pt4", "space_group": "I4/mmm", "property": "electric field gradients and quadrupole couplings", "method": {"name": "r²SCAN", "program": "our DFT code", "known_error": "These runs use our DFT code's usual PAW data, as the ground state did."}, "notes": ["The gradients are for atoms at rest. Vzz is the tensor's principal value of largest size. A coupling is the size of eQVzz/h, for the isotope's tabulated quadrupole moment Q (Stone, IAEA, INDC(NDS)-0833, 2021). A site's number counts its element's sites in the structure's order.", "Spin–orbit coupling is left out, which can move the gradients at and beside Pt. In our tests it moved some heavy elements' by next to nothing, and Bi's in Bi₂Se₃ by over half.", "We haven't compared a gradient at Pt with measurement, so the known error doesn't cover it.", "The gradients are those of the magnetic state, whose order, uneven filling of the orbitals or slight distortion can give a site a gradient or an asymmetry that the structure's symmetry forbids. Where it makes a site's atoms differ, the largest is given. An NQR line leaves out the hyperfine field of that order, which would split it.", "The remaining notes are on the crystal's structure and ground state.", "r²SCAN can give a metal moments that are too large, or that the real one lacks, and can choose the wrong order."], "caution": "Some of these results are doubtful; see the notes after them.", "values": {"sites": {"Nb": {"Vzz_1e21_V_per_m2": -4.3, "asymmetry": 0.08, "isotope": "93Nb", "quadrupole_coupling_size_MHz": 33.3, "highest_NQR_line_MHz": 5.54}, "Ni1": {"Vzz_1e21_V_per_m2": -3.13, "asymmetry": 0.4, "isotope": "61Ni", "quadrupole_coupling_size_MHz": 12.3, "highest_NQR_line_MHz": 6.3}, "Ni2": {"Vzz_1e21_V_per_m2": -1.3, "asymmetry": 0.86, "isotope": "61Ni", "quadrupole_coupling_size_MHz": 5.1, "highest_NQR_line_MHz": 2.85}, "Pt": {"Vzz_1e21_V_per_m2": 8.53, "asymmetry": 0.45, "Vzz_axis": "along c"}}}, "structure": {"cell": {"a": 3.864, "c": 14.843}, "sites": [["Nb", "2a", 0, 0, 0], ["Ni", "2b", 0, 0, 0.5], ["Ni", "4e", 0, 0, 0.2533], ["Pt", "8g", 0, 0.5, 0.1272]], "relaxed_in": "r²SCAN", "starting_structure": "a calculated one from the Alexandria database"}, "ground_state": {"method": "r²SCAN", "program": "our DFT code", "energy_above_hull_meV_per_atom": 41, "magnetic_order": "antiferromagnetic", "kind_of_order_is_decided_in_this_method": false}, "notes_on_the_results": {"notes": ["By Löwdin's projections in our DFT code, Pt's d orbitals hold 8.96 electrons, and dxy + dx²−y² − (dxz + dyz)/2 − dz² is −0.04, with z along the axis of Vzz. These counts move charge from anions to cations, so they compare only between sites with like neighbours, and to about 0.03 electron. A positive imbalance makes Vzz more positive, but uneven p orbitals, which aren't counted, often outweigh it.", "The gradient at Pt is what is left of large parts that cancel.", "The gradient at Ni1 and Ni2 is less sure than the known error says. In our repeats of gradients over 0.3 × 10²¹ V/m² that passed our other checks, our DFT code's and VASP's sizes differed by over a quarter at 17 of 48 sites of Ni, against 4% of the sites of most other elements.", "At Nb, Ni1 and Ni2, a coarser mesh of k-points may change the gradient by up to a quarter, or by 0.04 × 10²¹ V/m² where it is small.", "Where the asymmetry is near 1, Vzz's sign and axis say little.", "The remaining notes are on the crystal's structure and ground state.", "The magnetic order is undecided, since the lowest states are too close to rank with confidence.", "In its magnetic order, a distortion strains the crystal by up to 0.3%, which is averaged out in the structure that is given."]}, "run_times": {"this_property": ["Our DFT code, r²SCAN single point with electric field gradients (16 atoms, 864 k-points, spin-polarised): 3.9 min on 16 vCPUs (Intel Xeon).", "Our DFT code, r²SCAN single point with electric field gradients on a coarser k-mesh as a check (16 atoms, 400 k-points, spin-polarised): 81 s on 16 vCPUs (Intel Xeon).", "Our DFT code, r²SCAN single point (16 atoms, 400 k-points, spin-polarised): 63 s on 16 vCPUs (AMD EPYC).", "Together these used 1.7 vCPU-hours."]}}